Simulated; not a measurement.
{"formula": "Cs3Pb2Cl7", "space_group": "I4/mmm", "property": "refractive index and optical absorption", "method": {"name": "r²SCAN with spin–orbit coupling, by independent particles, with the shift that would give HSE06's gap without the coupling, and without excitons, local fields or phonons", "program": "dft", "known_error": "In our tests it missed 15 measured gaps of compounds of Tl, Pb or Bi by 0.4 eV on average, mostly too low, and eight refractive indices were 4% too high."}, "notes": ["Each transition is smeared by 0.1 eV, which limits how well an onset is placed.", "If this is a halide perovskite, its gap with the coupling is far too narrow: in our tests by 0.5 eV with germanium, and in static cubic cells by 1.1 to 2.1 with tin and 1.5 with lead.", "The remaining notes are on the crystal's structure and ground state.", "Without spin–orbit coupling, the gap in r²SCAN+rVV10 of a halide of Tl or Pb is typically about 10% too narrow.", "With spin–orbit coupling a gap in r²SCAN+rVV10 is usually too narrow, so it needn't be nearer the real one than the gap without."], "caution": "Some of these results are doubtful; see the notes after them.", "values": {"refractive_index_at_long_wavelengths": 1.89, "electronic_permittivity": 3.55, "refractive_index_at_589_nm": 2.08, "refractive_index_at_589_nm_by_polarisation": {"across c": 2.14, "along c": 1.97}, "birefringence_at_long_wavelengths": 0.043, "birefringence_at_589_nm": 0.177, "abbe_number": null, "onset_of_direct_absorption_at_1_per_μm_eV": 2.08, "onset_above_band_gap_eV": 0.0, "onset_of_direct_absorption_at_10_per_μm_eV": 3.49, "direct_absorption_at_589_nm_per_μm": 2.0, "efficiency_of_an_ideal_solar_cell_0.5_μm_thick_by_direct_absorption_percent": 20.0}, "structure": {"cell": {"a": 5.61, "c": 28.218}, "sites": [["Cs", "2a", 0, 0, 0], ["Cs", "4e", 0, 0, 0.18], ["Pb", "4e", 0, 0, 0.399], ["Cl", "2b", 0, 0, 0.5], ["Cl", "4e", 0, 0, 0.2992], ["Cl", "8g", 0, 0.5, 0.0954]], "relaxed_in": "r²SCAN+rVV10", "starting_structure": "a calculated one from the Alexandria database"}, "ground_state": {"method": "r²SCAN+rVV10", "program": "dft", "energy_above_hull_meV_per_atom": 25, "magnetic_order": "none"}, "notes_on_the_results": {"notes": ["Every transition is moved up by 0.35 eV, which without the coupling would make the least direct gap 3.10 eV, as in HSE06. The coupling narrows r²SCAN's least direct gap by 1.02 eV, to 1.74 eV, which the shift makes 2.08 eV. It narrows r²SCAN's band gap by 1.02 eV, and the same change turns the 3.10 eV in HSE06 into 2.08 eV.", "The absorption at 589 nm is rough: near that height above the edge, a sum on this k-mesh without the coupling is up to 20% off the converged absorption. The absorption that is given below without the coupling is the converged one.", "Some polarisation reaches 1 per μm at 2.08 eV, and at 2.45 eV all of them do, a spread of 0.37 eV. By axis, it is first reached at 2.08 eV across c and 2.45 eV along c.", "Up to 9 eV, the mean ε₂, smoothed by 0.1 eV, has peaks of 1.8 at 3.8 eV, 3.0 at 5.4 eV and 2.3 at 8.2 eV.", "Light of 589 nm lies above the direct gap, so the index there is the real part of a complex one, which we haven't tested and which can change fast with the wavelength. The mean index rises by 0.0059 from 656 to 486 nm, for an Abbe number of 183.9, which doesn't count, since the crystal absorbs at or near those wavelengths.", "Sunlight (AM1.5G) offers 12.8 mA/cm² above the band gap of 2.08 eV, of which a film 500 nm thick on a mirror, with no reflection at its front, absorbs 12.2. With only the radiative loss of a perfect absorber with that gap, a film's efficiency would be 20.0%.", "Without the coupling, by the same functional and shift, absorption would reach 1 per μm at 3.10 eV, which is at its band gap of 3.10 eV; the spread between polarisations would be 0.57 eV; the index at 589 nm would be 1.91; the Abbe number would be 13.1; a film's efficiency would be 3.4%."]}, "run_times": {"this_property": ["r²SCAN single point, 2 runs (12 atoms): 10 s (25 k-points) and 10 s (100 k-points) on 4 vCPUs (AMD EPYC).", "r²SCAN single point with band energies, 2 runs (12 atoms, 25 k-points): 8 s (bands at 7 k-points) and 12 s (bands at 29 k-points) on 4 vCPUs (AMD EPYC).", "HSE06 single point with band energies (12 atoms, 25 k-points, bands at 2 k-points): 10 s on 16 vCPUs (AMD EPYC).", "r²SCAN+SOC single point with band energies (12 atoms, 25 k-points, with a search for the band edges over many further k-points): 9 s on 16 vCPUs (AMD EPYC).", "r²SCAN+SOC single point with independent-particle optics (12 atoms, 49 k-points, 3,136-point k-mesh for the optics, 256 bands): 6.6 min on 16 vCPUs (AMD EPYC).", "r²SCAN single point with independent-particle optics (12 atoms, 49 k-points, 3,136-point k-mesh for the optics, 128 bands): 38 s on 16 vCPUs (AMD EPYC).", "r²SCAN single point with independent-particle optics (12 atoms, 49 k-points, 128 bands, k·p interpolation between the k-points): 31 s on 4 vCPUs (AMD EPYC).", "Together these used 2.1 vCPU-hours."]}}